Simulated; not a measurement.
{"formula": "CdSbS2Br", "space_group": "C2/m", "property": "infrared spectrum", "method": {"name": "r²SCAN, from the harmonic vibrations at Γ and the Born charges", "program": "dft", "known_error": "In our tests of r²SCAN on 200 measured infrared and Raman lines of 41 crystals, half of the frequencies were within 1.6% and nine in ten within 7%, soft ones worst, but no intensity was compared with a measurement."}, "notes": ["By symmetry, the optical modes are 8Ag + 4Bg, seen in Raman spectra alone; and 5Au + 10Bu, seen in infrared spectra alone.", "Only a few kinds of bond are examined in naming a mode's motion, so it may also stretch others.", "The lines are at their harmonic, transverse frequencies. Stability away from Γ wasn't calculated. Intensities are areas, averaged over directions and for a mole of the formula as it's written. A relative one has the largest as 100, and is null where symmetry forbids the line. Brackets give the direction of the field that is absorbed. Only the main shares of the kinetic energy are given.", "The values leave out spin–orbit coupling.", "The remaining notes are on the crystal's structure and ground state.", "The gap in r²SCAN is typically 20 to 30% too narrow, by our tests."], "structure": {"cell": {"a": 13.068, "b": 3.941, "c": 9.822, "beta": 91.62}, "sites": [["Cd", "2a", 0, 0, 0], ["Cd", "2c", 0, 0, 0.5], ["Sb", "4i", 0.2886, 0, 0.1847], ["S", "4i", 0.0839, 0, 0.7609], ["S", "4i", 0.3548, 0, 0.9505], ["Br", "4i", 0.3662, 0, 0.5741]], "relaxed_in": "r²SCAN", "starting_structure": "a measured one from the Crystallography Open Database"}, "values": {"infrared_active_lines": 15, "strongest_line_cm-1": 116, "its_intensity_km_per_mol": 1018, "total_intensity_km_per_mol": 2102, "highest_polar_longitudinal_frequency_cm-1": 336, "lines": [{"frequency_cm-1": 30, "symmetry": "Bg", "relative_intensity": null, "raman_active": true, "kinetic_energy": "Sb 95%"}, {"frequency_cm-1": 36, "symmetry": "Au (∥ b)", "relative_intensity": 7, "raman_active": false, "kinetic_energy": "Cd 38%, Br 31%, Sb 30%"}, {"frequency_cm-1": 45, "symmetry": "Bu (⊥ b)", "relative_intensity": 3, "raman_active": false, "kinetic_energy": "Br 49%, Cd 35%"}, {"frequency_cm-1": 59, "symmetry": "Ag", "relative_intensity": null, "raman_active": true, "kinetic_energy": "Br 92%"}, {"frequency_cm-1": 60, "symmetry": "Bu (⊥ b)", "relative_intensity": 9, "raman_active": false, "kinetic_energy": "Br 58%, Cd 26%"}, {"frequency_cm-1": 68, "symmetry": "Au (∥ b)", "relative_intensity": 3, "raman_active": false, "kinetic_energy": "Cd 68%, Sb 29%"}, {"frequency_cm-1": 69, "symmetry": "Bu (⊥ b)", "relative_intensity": 0, "raman_active": false, "kinetic_energy": "Cd 52%, Sb 38%"}, {"frequency_cm-1": 81, "symmetry": "Bu (⊥ b)", "relative_intensity": 1, "raman_active": false, "kinetic_energy": "Cd 83%"}, {"frequency_cm-1": 85, "symmetry": "Ag", "relative_intensity": null, "raman_active": true, "kinetic_energy": "Sb 82%"}, {"frequency_cm-1": 86, "symmetry": "Bg", "relative_intensity": null, "raman_active": true, "kinetic_energy": "Br 100%"}, {"frequency_cm-1": 100, "symmetry": "Ag", "relative_intensity": null, "raman_active": true, "kinetic_energy": "Sb 75%, S 21%"}, {"frequency_cm-1": 116, "symmetry": "Au (∥ b)", "relative_intensity": 100, "raman_active": false, "kinetic_energy": "S 63%, Cd 26%", "motion": "stretches Cd–S and Sb–S"}, {"frequency_cm-1": 122, "symmetry": "Bu (⊥ b)", "relative_intensity": 21, "raman_active": false, "kinetic_energy": "Cd 58%, S 33%", "motion": "stretches Cd–S"}, {"frequency_cm-1": 135, "symmetry": "Au (∥ b)", "relative_intensity": 4, "raman_active": false, "kinetic_energy": "Br 43%, Cd 37%, S 19%"}, {"frequency_cm-1": 139, "symmetry": "Ag", "relative_intensity": null, "raman_active": true, "kinetic_energy": "Br 94%"}, {"frequency_cm-1": 151, "symmetry": "Bu (⊥ b)", "relative_intensity": 8, "raman_active": false, "kinetic_energy": "Cd 59%, Br 40%"}, {"frequency_cm-1": 170, "symmetry": "Ag", "relative_intensity": null, "raman_active": true, "kinetic_energy": "S 89%", "motion": "stretches Cd–S"}, {"frequency_cm-1": 183, "symmetry": "Bg", "relative_intensity": null, "raman_active": true, "kinetic_energy": "S 100%"}, {"frequency_cm-1": 186, "symmetry": "Bu (⊥ b)", "relative_intensity": 12, "raman_active": false, "kinetic_energy": "S 59%, Sb 24%, Cd 17%"}, {"frequency_cm-1": 216, "symmetry": "Bg", "relative_intensity": null, "raman_active": true, "kinetic_energy": "S 95%", "motion": "stretches Sb–S"}, {"frequency_cm-1": 222, "symmetry": "Au (∥ b)", "relative_intensity": 6, "raman_active": false, "kinetic_energy": "S 97%", "motion": "stretches Sb–S and Cd–S"}, {"frequency_cm-1": 259, "symmetry": "Bu (⊥ b)", "relative_intensity": 11, "raman_active": false, "kinetic_energy": "S 84%", "motion": "stretches Cd–S"}, {"frequency_cm-1": 270, "symmetry": "Ag", "relative_intensity": null, "raman_active": true, "kinetic_energy": "S 96%", "motion": "stretches Cd–S"}, {"frequency_cm-1": 276, "symmetry": "Bu (⊥ b)", "relative_intensity": 14, "raman_active": false, "kinetic_energy": "S 87%", "motion": "stretches Cd–S"}, {"frequency_cm-1": 283, "symmetry": "Ag", "relative_intensity": null, "raman_active": true, "kinetic_energy": "S 90%", "motion": "stretches Cd–S and Sb–S"}, {"frequency_cm-1": 312, "symmetry": "Ag", "relative_intensity": null, "raman_active": true, "kinetic_energy": "S 88%", "motion": "stretches Sb–S"}, {"frequency_cm-1": 325, "symmetry": "Bu (⊥ b)", "relative_intensity": 7, "raman_active": false, "kinetic_energy": "S 84%, Sb 16%", "motion": "stretches Sb–S"}]}, "ground_state": {"method": "r²SCAN", "program": "dft", "energy_above_hull_meV_per_atom": 0, "magnetic_order": "none"}, "notes_on_the_results": {"notes": ["The Born charges, as means over directions and each element's atoms, are 2.88 for Cd, 3.88 for Sb, −2.54 for S and −1.67 for Br. A line's dipole needn't follow from the mean Born charges, since their principal values run from 1.31 to 4.14 for Cd, from 2.30 to 6.11 for Sb, from −4.08 to −1.31 for S and from −1.97 to −1.31 for Br."]}, "run_times": {"this_property": ["r²SCAN DFPT Γ-point phonons, permittivity and Born charges with their ground state (10 atoms, 81 k-points, further k-points of its own for the field's response): 34 s on 16 vCPUs (AMD EPYC).", "r²SCAN DFPT Γ-point phonons with their ground state (10 atoms, 288 k-points): 57 s on 16 vCPUs (AMD EPYC).", "Together these used 24 vCPU-minutes."]}}